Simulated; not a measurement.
{"formula": "Ba3SrTe4", "space_group": "Cmmm", "property": "Bader charges", "method": {"name": "r²SCAN+rVV10, with Bader's analysis of the density", "program": "our DFT code", "known_error": "In our tests on over 100 crystals, our DFT code's and VASP's mean charges of an element differed by 0.01 e in the median, and by about 0.3 e at most, in perchlorates, where our DFT code's match a calculation with all the electrons."}, "notes": ["A Bader charge is not an oxidation state: in a salt it's usually smaller, and in an alloy it also counts how the atoms share the space.", "Our own script averages the atoms' charges, and gives any maximum of the density on a bond between two like atoms of a non-metal or metalloid to those atoms.", "The values leave out spin–orbit coupling.", "The remaining notes are on the crystal's structure and ground state.", "The gap in r²SCAN+rVV10 is typically 20 to 30% too narrow, by our tests.", "With spin–orbit coupling a gap in r²SCAN+rVV10 is usually too narrow, so it needn't be nearer the real one than the gap without."], "structure": {"cell": {"a": 9.805, "b": 13.864, "c": 4.901}, "sites": [["Ba", "2a", 0, 0, 0], ["Ba", "4f", 0.25, 0.25, 0.5], ["Sr", "2b", 0.5, 0, 0], ["Te", "4h", 0.2585, 0, 0.5], ["Te", "4i", 0, 0.2543, 0]], "relaxed_in": "r²SCAN+rVV10", "starting_structure": "a calculated one from the Alexandria database"}, "values": {"mean_charges_e": {"Ba": 1.41, "Sr": 1.5, "Te": -1.43}, "mean_basin_volumes_Å3": {"Ba": 29.4, "Sr": 21.7, "Te": 55.8}}, "ground_state": {"method": "r²SCAN+rVV10", "program": "our DFT code", "energy_above_hull_meV_per_atom": 9, "magnetic_order": "none"}, "run_times": {"this_property": ["Our DFT code, r²SCAN+rVV10 single point with Bader charges (8 atoms, 120 k-points): 23 s on 4 vCPUs (AMD EPYC)."]}}